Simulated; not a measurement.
{"formula": "Y3AlTe6", "space_group": "Cmc2_1", "property": "Bader charges", "method": {"name": "r²SCAN+rVV10, with Bader's analysis of the density", "program": "our DFT code", "known_error": "In our tests on over 100 crystals, our DFT code's and VASP's mean charges of an element differed by 0.01 e in the median, and by about 0.3 e at most, in perchlorates, where our DFT code's match a calculation with all the electrons."}, "notes": ["Sites are numbered by element in the order of the structure's list, and are given only where an element's atoms differ by 0.05 e or more.", "A Bader charge is not an oxidation state: in a salt it's usually smaller, and in an alloy it also counts how the atoms share the space.", "Our own script averages the atoms' charges, and gives any maximum of the density on a bond between two like atoms of a non-metal or metalloid to those atoms.", "The values leave out spin–orbit coupling.", "The remaining notes are on the crystal's structure and ground state.", "The gap in r²SCAN+rVV10 is typically 20 to 30% too narrow, by our tests.", "With spin–orbit coupling a gap in r²SCAN+rVV10 is usually too narrow, so it needn't be nearer the real one than the gap without."], "caution": "The crystal's structure or ground state is in some doubt; see the notes after the results.", "values": {"mean_charges_e": {"Y": 1.85, "Al": 1.99, "Te": -1.26}, "charges_of_unlike_sites_e": {"Te1": -1.27, "Te2": -1.33, "Te3": -1.2, "Te4": -1.28}, "mean_basin_volumes_Å3": {"Y": 16.9, "Al": 8.6, "Te": 43.8}}, "structure": {"cell": {"a": 12.063, "b": 14.838, "c": 7.194}, "sites": [["Y", "4a", 0, 0.0947, 0], ["Y", "8b", 0.1806, 0.4031, 0.1102], ["Al", "4a", 0, 0.2943, 0.6467], ["Te", "4a", 0, 0.2791, 0.2856], ["Te", "4a", 0, 0.4589, 0.791], ["Te", "8b", 0.164, 0.0387, 0.3029], ["Te", "8b", 0.1698, 0.2303, 0.8287]], "relaxed_in": "r²SCAN+rVV10", "starting_structure": "a calculated one from the Alexandria database"}, "ground_state": {"method": "r²SCAN+rVV10", "program": "our DFT code", "energy_above_hull_meV_per_atom": 42, "magnetic_order": "none"}, "notes_on_the_results": {"notes": ["The remaining notes are on the crystal's structure and ground state.", "The ground state's band edges weren't searched for again with spin–orbit coupling, so its gap with that may be too wide."]}, "run_times": {"this_property": ["Our DFT code, r²SCAN+rVV10 single point with Bader charges (20 atoms, 72 k-points): 29 s on 16 vCPUs (AMD EPYC)."]}}